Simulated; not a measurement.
{"formula": "ZnNiPuO6", "space_group": "C2/c", "property": "effective masses", "method": {"name": "r²SCAN+U without spin–orbit coupling or phonons, as the bare bands' conductivity masses, averaged over each edge's carriers at 300 K", "program": "The DFT code and BoltzTraP2 26.3.1"}, "notes": ["A carrier's mass is the harmonic mean over directions.", "The distance to the next band is the least at one k-point, among the states within 0.1 eV of the edge.", "The masses are averaged over magnetic domains.", "The moments are held in their order, which a real crystal may have lost at 300 K. Another order, even of nearly the same energy, can halve or double a heavy mass.", "These masses can depend strongly on the U, and with the same U two codes differed by a quarter in one of our tests. Real carriers in such a crystal may hop as small polarons, which are left out.", "In reality an actinide's 5f bands are much changed by spin–orbit coupling and by correlation, which are left out, so the figures for any edge that is made of them are only a rough guide.", "The remaining notes are on the crystal's structure and ground state.", "A partly filled 5f shell has several states in r²SCAN, and a calculation can end in one that is up to 0.1 eV per atom above the lowest, with another gap and another ranking of the magnetic orders. An order of the 5f electrons can distort a crystal far more here than it really does: in our tests it strained a cubic one by 3.5%.", "r²SCAN puts the filled 5f levels of plutonium too high and the empty ones too low, so the real gap may be much wider than r²SCAN's, as it was by 1.5 to 2 eV in our tests of three dioxides.", "r²SCAN+U can choose the wrong magnetic order, or give one to a crystal that really has none."], "caution": "Some of these results are doubtful; see the notes after them.", "structure": {"cell": {"a": 5.235, "b": 8.525, "c": 9.055, "beta": 90.85}, "sites": [["Zn", "4a", 0, 0, 0], ["Ni", "4e", 0, 0.323, 0.25], ["Pu", "4e", 0, 0.6633, 0.25], ["O", "8f", 0.1439, 0.4879, 0.3684], ["O", "8f", 0.1585, 0.1676, 0.3653], ["O", "8f", 0.1595, 0.1751, 0.8717]], "relaxed_in": "r²SCAN+U (U = 2.4 eV on Ni)", "starting_structure": "a calculated one from the Alexandria database"}, "values": {"electron_mass_mₑ": 11, "electron_masses_by_direction_mₑ": {"at 21° from [101]": 7.7, "along b": 7.8, "at 9° from [10−1]": 43}, "electron_density_of_states_mass_mₑ": 11, "effective_density_of_conduction_states_at_300_K_per_cm3": 8.8e+20, "distance_to_the_next_conduction_band_of_its_spin_eV": 0.0, "hole_mass_mₑ": 8.4, "hole_masses_by_direction_mₑ": {"at 29° from [10−1]": 4.7, "along [101]": 11, "along b": 18}, "hole_density_of_states_mass_mₑ": 11, "effective_density_of_valence_states_at_300_K_per_cm3": 9.2e+20, "distance_to_the_next_valence_band_of_its_spin_eV": 0.0}, "ground_state": {"method": "r²SCAN+U", "program": "dft", "energy_above_hull_meV_per_atom": 126, "magnetic_order": "antiferromagnetic"}, "notes_on_the_results": {"notes": ["The gap of these bands, 0.87 eV, is well under HSE06's, 2.19, so their edges may be other states than the real ones, or have other shapes.", "The magnetic cell is twice as large as the crystal's primitive cell. That folds the bands, so the next band can be the same one, brought from another wavevector.", "The remaining notes are on the crystal's structure and ground state.", "The crystal's relaxation began in space group P-31c with 18 atoms in the primitive cell, and didn't keep that symmetry.", "The ground state's moments on plutonium are the spins alone, without the orbital moments that spin–orbit coupling brings. The real moments on plutonium, and their order, may be quite different, or they may vanish."], "on_the_method": {"known_error": "We have no test on magnets or on bands as narrow as its electrons' and holes', whose masses depend strongly on the functional and the U, and whose real carriers often hop as small polarons."}}, "run_times": {"this_property": ["r²SCAN+U single point with band energies, 9 runs (36 atoms, 128 k-points, spin-polarised): from 2.4 min (bands at 1 k-point) to 14 min (bands at 160 k-points) on 16 vCPUs, summing to 72 min.", "BoltzTraP2, band interpolation and Boltzmann transport (36 atoms, 20 bands, 578 irreducible k-points): 10 s on 4 vCPUs (Intel Xeon).", "Together these used 19 vCPU-hours."]}}